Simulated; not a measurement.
{"formula": "Nd2HgO4", "space_group": "C2/m", "property": "infrared spectrum", "method": {"name": "r²SCAN, from the harmonic vibrations at Γ and the Born charges", "program": "our DFT code", "known_error": "In our tests of r²SCAN on 200 measured infrared and Raman lines of 41 crystals, half of the frequencies were within 1.6% and nine in ten within 7%, soft ones worst, but no intensity was compared with a measurement; none of those tests used our PAW files with 4f in the core."}, "notes": ["By symmetry, the optical modes are 14Ag + 7Bg, seen in Raman spectra alone; and 6Au + 12Bu, seen in infrared spectra alone.", "Only a few kinds of bond are examined in naming a mode's motion, so it may also stretch others.", "The lines are at their harmonic, transverse frequencies. Stability away from Γ wasn't calculated. Intensities are areas, averaged over directions and for a mole of the formula as it's written. A relative one has the largest as 100, and is null where symmetry forbids the line. Brackets give the direction of the field that is absorbed. Only the main shares of the kinetic energy are given.", "The values leave out spin–orbit coupling.", "The remaining notes are on the crystal's structure and ground state.", "Nd is calculated as trivalent, with its 4f electrons held in the core, so their moment and levels are left out. Its PAW file is pslibrary's, regenerated with an added f projector that was set by agreement with VASP.", "The gap in r²SCAN is usually too narrow, but the 4f levels that are left out, above all Pr's and Tb's, can really lie inside a wide gap, and make the real one narrower still.", "The ground state's values with spin–orbit coupling are our DFT code's without it, plus the changes that VASP finds in r²SCAN, since our DFT code can't add it with our PAW files that hold 4f electrons in the core."], "caution": "Some of these results are doubtful; see the notes after them.", "values": {"infrared_active_lines": 18, "strongest_line_cm-1": 269, "its_intensity_km_per_mol": 1107, "total_intensity_km_per_mol": 4947, "highest_polar_longitudinal_frequency_cm-1": 712, "lines": [{"frequency_cm-1": 56, "symmetry": "Bg", "relative_intensity": null, "raman_active": true, "kinetic_energy": "Hg 90%", "motion": "shifts HgO₂ groups"}, {"frequency_cm-1": 65, "symmetry": "Ag", "relative_intensity": null, "raman_active": true, "kinetic_energy": "Hg 72%, Nd 24%", "motion": "shifts HgO₂ groups"}, {"frequency_cm-1": 72, "symmetry": "Au (∥ b)", "relative_intensity": 0, "raman_active": false, "kinetic_energy": "Hg 60%, Nd 36%"}, {"frequency_cm-1": 73, "symmetry": "Bu (⊥ b)", "relative_intensity": 0, "raman_active": false, "kinetic_energy": "Hg 53%, Nd 42%"}, {"frequency_cm-1": 85, "symmetry": "Ag", "relative_intensity": null, "raman_active": true, "kinetic_energy": "Hg 70%, Nd 22%", "motion": "shifts HgO₂ groups"}, {"frequency_cm-1": 98, "symmetry": "Bg", "relative_intensity": null, "raman_active": true, "kinetic_energy": "Nd 87%"}, {"frequency_cm-1": 105, "symmetry": "Ag", "relative_intensity": null, "raman_active": true, "kinetic_energy": "Nd 73%, Hg 22%"}, {"frequency_cm-1": 110, "symmetry": "Bg", "relative_intensity": null, "raman_active": true, "kinetic_energy": "Nd 94%"}, {"frequency_cm-1": 113, "symmetry": "Au (∥ b)", "relative_intensity": 0, "raman_active": false, "kinetic_energy": "Nd 91%"}, {"frequency_cm-1": 115, "symmetry": "Bu (⊥ b)", "relative_intensity": 0, "raman_active": false, "kinetic_energy": "Nd 65%, Hg 29%"}, {"frequency_cm-1": 158, "symmetry": "Ag", "relative_intensity": null, "raman_active": true, "kinetic_energy": "Nd 81%"}, {"frequency_cm-1": 160, "symmetry": "Bu (⊥ b)", "relative_intensity": 13, "raman_active": false, "kinetic_energy": "Nd 73%, Hg 16%"}, {"frequency_cm-1": 170, "symmetry": "Ag", "relative_intensity": null, "raman_active": true, "kinetic_energy": "Nd 90%"}, {"frequency_cm-1": 175, "symmetry": "Bu (⊥ b)", "relative_intensity": 0, "raman_active": false, "kinetic_energy": "Nd 74%, Hg 17%"}, {"frequency_cm-1": 192, "symmetry": "Ag", "relative_intensity": null, "raman_active": true, "kinetic_energy": "Nd 87%"}, {"frequency_cm-1": 203, "symmetry": "Au (∥ b)", "relative_intensity": 5, "raman_active": false, "kinetic_energy": "O 93%", "motion": "turns HgO₂ groups"}, {"frequency_cm-1": 235, "symmetry": "Bg", "relative_intensity": null, "raman_active": true, "kinetic_energy": "O 98%", "motion": "turns HgO₂ groups"}, {"frequency_cm-1": 253, "symmetry": "Ag", "relative_intensity": null, "raman_active": true, "kinetic_energy": "O 92%", "motion": "stretches Nd–O"}, {"frequency_cm-1": 255, "symmetry": "Bu (⊥ b)", "relative_intensity": 53, "raman_active": false, "kinetic_energy": "O 92%", "motion": "stretches Nd–O"}, {"frequency_cm-1": 269, "symmetry": "Au (∥ b)", "relative_intensity": 100, "raman_active": false, "kinetic_energy": "O 88%", "motion": "stretches Nd–O"}, {"frequency_cm-1": 277, "symmetry": "Bu (⊥ b)", "relative_intensity": 49, "raman_active": false, "kinetic_energy": "O 84%, Nd 16%", "motion": "stretches Nd–O"}, {"frequency_cm-1": 284, "symmetry": "Bg", "relative_intensity": null, "raman_active": true, "kinetic_energy": "O 94%", "motion": "turns HgO₂ groups"}, {"frequency_cm-1": 306, "symmetry": "Ag", "relative_intensity": null, "raman_active": true, "kinetic_energy": "O 99%", "motion": "stretches Nd–O"}, {"frequency_cm-1": 308, "symmetry": "Bu (⊥ b)", "relative_intensity": 81, "raman_active": false, "kinetic_energy": "O 87%", "motion": "stretches Nd–O"}, {"frequency_cm-1": 314, "symmetry": "Ag", "relative_intensity": null, "raman_active": true, "kinetic_energy": "O 88%", "motion": "stretches Nd–O"}, {"frequency_cm-1": 321, "symmetry": "Bg", "relative_intensity": null, "raman_active": true, "kinetic_energy": "O 97%", "motion": "stretches Nd–O"}, {"frequency_cm-1": 325, "symmetry": "Au (∥ b)", "relative_intensity": 5, "raman_active": false, "kinetic_energy": "O 100%", "motion": "stretches Nd–O"}, {"frequency_cm-1": 368, "symmetry": "Bu (⊥ b)", "relative_intensity": 7, "raman_active": false, "kinetic_energy": "O 99%", "motion": "stretches Nd–O"}, {"frequency_cm-1": 395, "symmetry": "Ag", "relative_intensity": null, "raman_active": true, "kinetic_energy": "O 98%", "motion": "stretches Nd–O"}, {"frequency_cm-1": 408, "symmetry": "Ag", "relative_intensity": null, "raman_active": true, "kinetic_energy": "O 99%", "motion": "stretches Nd–O"}, {"frequency_cm-1": 412, "symmetry": "Bg", "relative_intensity": null, "raman_active": true, "kinetic_energy": "O 98%", "motion": "stretches Nd–O"}, {"frequency_cm-1": 420, "symmetry": "Au (∥ b)", "relative_intensity": 23, "raman_active": false, "kinetic_energy": "O 97%", "motion": "stretches Nd–O"}, {"frequency_cm-1": 472, "symmetry": "Bu (⊥ b)", "relative_intensity": 37, "raman_active": false, "kinetic_energy": "O 95%", "motion": "stretches Nd–O"}, {"frequency_cm-1": 480, "symmetry": "Bu (⊥ b)", "relative_intensity": 10, "raman_active": false, "kinetic_energy": "O 99%", "motion": "stretches Nd–O"}, {"frequency_cm-1": 534, "symmetry": "Ag", "relative_intensity": null, "raman_active": true, "kinetic_energy": "O 97%", "motion": "stretches Nd–O"}, {"frequency_cm-1": 605, "symmetry": "Bu (⊥ b)", "relative_intensity": 11, "raman_active": false, "kinetic_energy": "O 98%", "motion": "stretches Hg–O symmetrically"}, {"frequency_cm-1": 639, "symmetry": "Ag", "relative_intensity": null, "raman_active": true, "kinetic_energy": "O 98%", "motion": "stretches Hg–O"}, {"frequency_cm-1": 646, "symmetry": "Bu (⊥ b)", "relative_intensity": 52, "raman_active": false, "kinetic_energy": "O 92%", "motion": "stretches Hg–O antisymmetrically"}, {"frequency_cm-1": 661, "symmetry": "Ag", "relative_intensity": null, "raman_active": true, "kinetic_energy": "O 92%", "motion": "stretches Hg–O antisymmetrically"}]}, "structure": {"cell": {"a": 13.905, "b": 3.819, "c": 10.279, "beta": 121.03}, "sites": [["Nd", "4i", 0.1198, 0, 0.4588], ["Nd", "4i", 0.3406, 0, 0.2007], ["Hg", "4i", 0.3852, 0, 0.8388], ["O", "4i", 0.0805, 0, 0.6541], ["O", "4i", 0.2706, 0, 0.3883], ["O", "4i", 0.2974, 0, 0.9417], ["O", "4i", 0.4632, 0, 0.7231]], "relaxed_in": "r²SCAN", "starting_structure": "a calculated one from the Materials Project"}, "ground_state": {"method": "r²SCAN", "program": "our DFT code", "energy_above_hull_meV_per_atom": 0, "magnetic_order_without_4f_moments": "none"}, "notes_on_the_results": {"notes": ["The second strongest line, at 308 cm⁻¹, is 81% as strong as the strongest, so a small error could make them change places.", "The Born charges, as means over directions and each element's atoms, are 3.95 for Nd, 1.57 for Hg and −2.37 for O. A line's dipole needn't follow from the mean Born charges, since their principal values run from 0.75 to 2.82 for Hg and from −2.97 to −1.58 for O."]}, "run_times": {"this_property": ["Our DFT code, r²SCAN DFPT Γ-point phonons, permittivity and Born charges with their ground state (14 atoms, 81 k-points, 160-point k-mesh for the field's response in a reduced basis): 14 min on 16 vCPUs (Intel Xeon)."]}}